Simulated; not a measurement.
{"formula": "TiPd5Au4", "space_group": "C2/m", "property": "band gap", "method": {"name": "HSE06, without phonons or spin–orbit coupling", "program": "dft", "known_error": "In our tests HSE06 closed several narrow gaps, of up to 0.3 eV, and an optical one of 0.75 eV. A zero can also be false where the real crystal has a lower symmetry."}, "structure": {"cell": {"a": 14.522, "b": 3.947, "c": 5.63, "beta": 100.64}, "sites": [["Ti", "2a", 0, 0, 0], ["Pd", "2c", 0, 0, 0.5], ["Pd", "4i", 0.1995, 0, 0.6062], ["Pd", "4i", 0.4073, 0, 0.1872], ["Au", "4i", 0.1986, 0, 0.1029], ["Au", "4i", 0.4002, 0, 0.6887]], "relaxed_in": "r²SCAN", "starting_structure": "a calculated one from the Alexandria database"}, "values": {"band_gap_eV": 0.0, "band_gap_with_spin_orbit_eV": null}, "ground_state": {"method": "r²SCAN", "program": "dft", "energy_above_hull_meV_per_atom": 44, "band_gap_eV": 0.0, "band_gap_with_spin_orbit_eV": 0.0, "magnetic_order": "none"}, "notes_on_the_results": {"notes": ["HSE06 with spin–orbit coupling wasn't run, since so plain a metal would have no gap with it either."]}, "run_times": {"this_property": ["HSE06 single point with band energies (10 atoms, 135 k-points, bands at 10 k-points): 25 s on 16 vCPUs (AMD EPYC)."]}}